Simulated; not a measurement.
{"formula": "YAu3", "space_group": "Pmmn", "property": "surface energy and work function", "of": {"face": "(1 0 0)", "termination": "YAu3, with YAu3 at 2.51 Å beneath it as cut"}, "method": {"name": "r²SCAN on a slab", "program": "dft", "known_error": "In our r²SCAN tests, work functions were 0.2 eV too low on average and up to 0.7 (37 faces of 16 crystals), and five elements' mean surface energies within 21% of measurement; compounds' are untested."}, "notes": ["The surface stress is rough: in our test on one face of a metal, it went from 0.8 to 1.9 N/m with the mesh and the thickness.", "The cut breaks 19.0 Au–Au (3.00 to 3.10 Å) and 19.0 Y–Au (3.01 to 3.07 Å) bonds per nm², for the two new faces together.", "The slab is bare and stoichiometric. A learned potential (PET-OMat) chose its cut and starting positions, from which r²SCAN relaxed it. A reconstruction may have been missed, and no other thickness was tried.", "The values leave out spin–orbit coupling."], "caution": "Some of these results are doubtful; see the notes after them.", "structure": {"origin_choice": 2, "cell": {"a": 5.017, "b": 6.195, "c": 5.105}, "sites": [["Y", "2a", 0.25, 0.25, 0.1559], ["Au", "2b", 0.25, 0.75, 0.1688], ["Au", "4e", 0.25, 0.5083, 0.6611]], "relaxed_in": "r²SCAN", "starting_structure": "a calculated one from the Materials Project", "slab": {"atoms": 24, "thickness_A": 15.1, "surface_cell": {"a": 5.1, "b": 6.19, "gamma": 90.0}}}, "values": {"surface_energy_J_per_m2": 1.02, "work_function_eV": 4.13, "tensile_surface_stress_averaged_over_directions_N_per_m": 2.2, "outer_atoms_move_out_from_slab_middle_A": {"Y": -0.16, "Au": {"least": -0.21, "greatest": 0.28}}}, "ground_state": {"method": "r²SCAN", "program": "dft", "energy_above_hull_meV_per_atom": 0, "magnetic_order": "none"}, "notes_on_the_results": {"notes": ["Relaxing moves Au atoms by up to 1.0 Å, so the values are of a face that has rearranged, and may no longer end as it was cut.", "The remaining notes are on the crystal's structure and ground state.", "Learned potentials relaxed some other structures of this formula and put them higher, and DFT didn't calculate them, so one may still be lower."]}, "run_times": {"this_property": ["The learned potential PET-OMat, first guess at the structure, which DFT may not use (8 atoms): 13 s on 4 vCPUs (AMD EPYC).", "The learned potential PET-OMat, screening and relaxations of candidate slabs, 3 runs (at most 112 atoms): from 38 s (1 face) to 2.1 min (13 faces) on 16 vCPUs, summing to 4.0 min.", "r²SCAN relaxation in a fixed cell, 4 runs (cell with vacuum): from 36 s (24 atoms, 48 k-points, 4 steps) to 3.2 min (48 atoms, 32 k-points, 4 steps) on 16 vCPUs (AMD EPYC), summing to 6.8 min.", "r²SCAN single point, 7 runs: from 13 s (8 atoms, 1,287 k-points) to 3.4 min (48 atoms, 66 k-points, cell with vacuum) on 16 vCPUs (AMD EPYC), summing to 7.4 min.", "Together these used 4.9 vCPU-hours.", "These runs were for 4 cuts of its faces together."]}}